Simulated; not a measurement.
{"step": "N–H → bare N + H on a nearby anion", "site": "a dangling bond on N, backed by two Si", "place": "2.7 Å into the amorphous Si₃N₄ from interface 1, the metal face, (0001), of Al₀.₂₅Ga₀.₇₅N under Si₃N₄", "stack": "Si₃N₄ on the polar faces of Al₀.₂₅Ga₀.₇₅N", "series": ["the step X–H → bare X + H on a nearby anion (X is the site's own atom), at the dangling bonds in a stack of Si₃N₄ on the polar faces of Al₀.₂₅Ga₀.₇₅N"], "model": "The clean cell has 292 atoms and is 11.5 × 11.5 Å in the plane. It repeats 12 Å of Al₀.₂₅Ga₀.₇₅N and 11 Å of amorphous Si₃N₄, with no vacuum. In the plane the Al₀.₂₅Ga₀.₇₅N has r²SCAN's lattice constant of GaN (a = 3.184 Å). About a quarter of each plane's cations are Al, at random, but its band edges are an ordered alloy's. The film is one small network of about 3.0 g/cm³, which stands in for the glass. 10% of its atoms are H, which its band edges and permittivity leave out. Interface 1 has ten Ga–N and three Al–N bonds to the film. Interface 2 has seven N–Si bonds to the film, with three threefold N atoms left unbonded to it. Both faces' bonding was chosen by counting electrons, to fill every bond and to offset the crystal's polarisation. In r²SCAN the highest filled level, which lies mostly on N in the film, is 0.5 eV over the channel's valence edge. The cell has one twofold N atom, five fourfold N atoms and one fivefold Si atom. The cell has the bonds of a model of Si₃N₄ on the polar faces of GaN. That is one of 48 networks that were annealed by switching bonds under a model of springs, with 21 H atoms on chosen sorts of site. The learned potential PET-MAD relaxed the lowest, and r²SCAN chose among eight for a low energy, a clean gap, a small field in the channel and a usual density. The cell was aged until 47 anneals and pushes with PET-MAD proposed nothing that r²SCAN put 0.01 eV lower. r²SCAN then relaxed its atoms and its period. A real interface has many local structures, and this is only one.", "method": "Plane-wave PAW DFT in our DFT code, with waves that fade out about a cutoff of 510 eV and end at 561, the one k-point (¼, ¼, ¼) and 0.01 eV of Gaussian smearing. A model of springs sketched routes for this step, with its possible partners and the sides from which they meet. A learned potential followed those, and proposed 3 routes. The meta-GGA r²SCAN took a single point at each one's top, and relaxed the ends of the lowest 1, with all atoms free in a fixed lattice. It ran a climbing-image nudged elastic band of five inner images on 1 of them. The screened hybrid HSE06 then relaxed that route's ends and band again. The values in the double range-separated hybrid HISS are single points on HSE06's structures. The values in the GGA RPBE are single points on r²SCAN's structures. The periodic images of each stage's fitted dipole are removed by this study's own model of layered dielectrics. Every functional's start, top and end were solved with a search for lower electronic states. This is one step at one site of one model, and another mechanism can be lower. The energies have no vibrations, tunnelling or temperature.", "known_errors": "Against 10 measured activation energies of H₂'s reaction with dangling bonds and of the H's loss, with zero-point terms, HSE06 was 0.35 eV off on average (16% of their size). That missed our marks, but beat predicting no change between like cases. The others' mean misses were: HISS 0.36 eV (17%), r²SCAN 0.39 eV (18%). At the Si and Ge of a channel, its barriers counted from H₂ in the gas were on average 0.33 eV too low (21%), and its energies to free an H atom 0.48 eV too high (18%). Some of the measured barriers count from H₂ dissolved in the oxide, which could move that first error by 0.1 eV (6%) either way. Those are all in Si, SiGe, SiC or SiO₂, and no other material's, passivant's or step's energy was checked. In 162 cases drawn at random, a wider search from another seed found a top over 0.1 eV lower in r²SCAN for 11, by up to 1.05 eV (65% of its barrier). In 124 cases, VASP's r²SCAN barrier on the same structures differed by 0.01 eV on average (0.9%).", "conventions": "The reaction energy is the end's less the start's. Each is this route's own local minimum, with the reactants or the products side by side, and their lowest form can lie well under it. Atoms keep their numbers in the clean stack, but for added ones and the site's own H, which follow those, and z runs across the layers. Each near atom is given in one periodic image, so a bond may cross the cell's edge. An IAO charge is an atom's charge in our DFT code's intrinsic atomic orbitals.", "bonds_in_HSE06": {"broken": ["N185–H293"], "formed": ["N291–H293"]}, "barrier_eV": {"HSE06": 1.02, "HISS": 1.15, "r²SCAN": 0.98, "RPBE": 0.89}, "reverse_barrier_eV": {"HSE06": 0.24, "HISS": 0.31, "r²SCAN": 0.23, "RPBE": 0.17}, "reaction_energy_eV": {"HSE06": 0.78, "HISS": 0.84, "r²SCAN": 0.75, "RPBE": 0.72}, "agreement_of_the_functionals": {"spread_of_the_barrier": "0.26 eV, or 25% of HSE06's barrier", "all_give_the_reaction_energy_one_sign": true}, "paths": {"HSE06": {"distance_along_it_angstrom": [0.0, 0.43, 0.91, 1.33, 1.59, 1.9, 2.16], "uncorrected_energy_eV": [0.0, 0.11, 0.46, 1.02, 0.91, 0.81, 0.78], "lengths_angstrom": {"N185–H293": [1.03, 1.02, 1.05, 1.43, 1.74, 2.02, 2.2], "N291–H293": [2.39, 2.07, 1.66, 1.2, 1.06, 1.03, 1.03]}}, "r²SCAN": {"distance_along_it_angstrom": [0.0, 0.32, 0.71, 1.04, 1.37, 1.8, 2.19], "uncorrected_energy_eV": [0.0, 0.06, 0.28, 0.6, 0.98, 0.81, 0.75], "lengths_angstrom": {"N185–H293": [1.03, 1.02, 1.03, 1.1, 1.44, 1.92, 2.21], "N291–H293": [2.4, 2.18, 1.84, 1.54, 1.2, 1.04, 1.03]}}}, "hydrogen's_vibrations_in_r²SCAN": {"moving_atoms_with_all_others_held": ["H293"], "harmonic_modes_per_cm": {"start": [850, 1251, 3077], "top": ["956i", 1340, 1600], "end": [852, 1076, 3181]}, "zero_point_energy_to_add_eV": {"barrier": {"H": -0.139, "D": -0.098}, "reverse_barrier": {"H": -0.134, "D": -0.095}, "reaction_energy": {"H": -0.004, "D": -0.003}}}, "rates": {"about": "Estimates as (kT/h) exp(−barrier/kT), with any zero-point term above, and with no entropy or tunnelling. They are for atoms that already lie as at that end, so the supply of a reactant isn't in them. A barrier under 0.15 eV has none, nor has a path with no top between its ends, or an end that is held or that lies over a dip. The isotope ratio is from the harmonic partition functions of the modes above. An error of 0.1 eV is a factor of 18 at 125 °C, and of 6 at 400 °C.", "forward at 125 °C": {"log10_per_second": {"HSE06": 1.8, "HISS": 0.1, "r²SCAN": 2.3, "RPBE": 3.4}, "spread_in_decades": 3.3, "rate_over_that_with_D_for_every_moving_H": 3.5}, "forward at 400 °C": {"log10_per_second": {"HSE06": 6.6, "HISS": 5.6, "r²SCAN": 6.9, "RPBE": 7.5}, "spread_in_decades": 1.9, "rate_over_that_with_D_for_every_moving_H": 2.2}, "reverse at 125 °C": {"log10_per_second": {"HISS": 10.7}, "rate_over_that_with_D_for_every_moving_H": 3.4}, "reverse at 400 °C": {"log10_per_second": {"HISS": 11.8}, "rate_over_that_with_D_for_every_moving_H": 2.2}}, "electrons_in_HSE06": {"gap of Al₀.₂₅Ga₀.₇₅N, eV": 3.72, "start": {"iao_charges": {"H293": 0.3, "N185": -1.0, "N291": -1.12}}, "top": {"iao_charges": {"H293": 0.31, "N185": -1.13, "N291": -1.0}}, "end": {"iao_charges": {"H293": 0.33, "N185": -1.2, "N291": -0.93}}}, "ends_in_HSE06": {"start": [{"atom": "H293", "bonds_angstrom": {"N185": 1.026}}, {"atom": "N185", "bonds_angstrom": {"H293": 1.026, "Si193": 1.703, "Si199": 1.744}, "bond_angles_degrees": [110.3, 111.2, 136.0]}, {"atom": "N291", "bonds_angstrom": {"Si229": 1.704, "Si203": 1.722, "Si194": 1.79}, "bond_angles_degrees": [88.2, 112.5, 126.9]}], "end": [{"atom": "H293", "bonds_angstrom": {"N291": 1.026}}, {"atom": "N185", "bonds_angstrom": {"Si193": 1.647, "Si199": 1.665}, "bond_angles_degrees": [135.6]}, {"atom": "N291", "bonds_angstrom": {"H293": 1.026, "Si229": 1.759, "Si203": 1.803, "Si194": 1.925}, "bond_angles_degrees": [86.8, 103.4, 111.4, 112.3, 116.4, 124.6]}]}, "near_atoms_in_HSE06_angstrom": {"start": {"H293": [-0.63, 0.71, -0.57], "N291": [0.45, -1.13, 0.51], "N185": [-0.53, 1.46, 0.13], "H159": [-0.84, -0.43, -1.65], "Si194": [-1.18, -1.12, 1.26], "Si193": [1.09, 1.97, 0.25], "Si203": [1.94, -0.75, 1.27], "N281": [2.29, 0.81, 0.83], "Si199": [-1.94, 1.53, 1.15], "N280": [-2.46, -0.09, 0.89], "Si229": [0.26, -2.8, 0.24], "H152": [-1.1, 2.6, -1.0], "H160": [2.63, -0.81, -1.59], "N242": [-1.45, -2.75, 0.66], "N261": [1.87, 2.34, -1.22], "Al136": [-0.73, -0.23, -3.23], "N181": [1.51, -0.57, 2.91], "N286": [0.86, 3.32, 1.38], "H182": [0.94, -1.3, 3.31], "N264": [-1.49, 2.28, 2.59], "N285": [0.64, -3.38, 1.87], "N240": [0.93, -3.57, -1.06], "N151": [-1.76, 3.26, -1.42]}, "top, those over 0.1 Å from the start": {"H293": [0.0, 0.0, 0.0], "N291": [0.36, -1.02, 0.5], "N185": [-0.48, 1.34, 0.12], "H159": [-0.89, -0.7, -1.68], "Si194": [-1.3, -1.15, 1.35], "N285": [0.7, -3.23, 1.85]}, "end, those over 0.1 Å from the start": {"H293": [0.32, -0.5, -0.36], "H159": [-0.84, -0.63, -1.66], "Si194": [-1.27, -1.1, 1.31], "H182": [1.03, -1.34, 3.38], "N285": [0.69, -3.26, 1.87]}}, "run_times": ["r²SCAN relaxation in our DFT code (292 atoms): 58 s on 16 vCPUs (AMD EPYC).", "r²SCAN single point with a search for lower states in our DFT code, 4 runs (292 atoms): 137 to 238 s each on 16 vCPUs (AMD EPYC).", "sketches of the reaction's routes from a model of springs: 5 s on 2 vCPUs (AMD EPYC).", "searches for saddles and their ends with a learned potential, and not DFT (292 atoms): 13 s on one shared H100.", "r²SCAN single point in our DFT code, 3 runs (292 atoms): 46 to 52 s each on 16 vCPUs (AMD EPYC).", "r²SCAN relaxation of a reaction's end in our DFT code, 2 runs (292 atoms): 88 to 109 s each on 16 vCPUs (AMD EPYC).", "r²SCAN elastic band in our DFT code (292 atoms): 845 s on 16 vCPUs (AMD EPYC).", "HSE06 relaxation in our DFT code (292 atoms): 342 s on 16 vCPUs (AMD EPYC).", "HSE06 single point with a search for lower states in our DFT code, 2 runs (292 atoms): 37 s each on one H200.", "HSE06 relaxation of a reaction's end in our DFT code (292 atoms): 17 s on one H100.", "HSE06 relaxation of a reaction's end in our DFT code (292 atoms): 368 s on 16 vCPUs (AMD EPYC).", "HSE06 elastic band in our DFT code (292 atoms): 88 s on one H200.", "HSE06 single point with a search for lower states in our DFT code, 2 runs (292 atoms): 38 to 40 s each on one H100.", "HISS single point with a search for lower states in our DFT code, 2 runs (292 atoms): 51 to 57 s each on one H100.", "HISS single point with a search for lower states in our DFT code, 2 runs (292 atoms): 50 to 59 s each on one H200.", "RPBE single point with a search for lower states in our DFT code, 4 runs (292 atoms): 109 to 163 s each on 16 vCPUs (AMD EPYC).", "r²SCAN displacements of hydrogen in our DFT code, 3 runs (292 atoms): 260 to 426 s each on 16 vCPUs (AMD EPYC)."]}